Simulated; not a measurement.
{"formula": "ScZrB24", "space_group": "R-3m", "property": "Bader charges", "method": {"name": "r²SCAN, with Bader's analysis of the density", "program": "our DFT code", "known_error": "In our tests on over 100 crystals, our DFT code's and VASP's mean charges of an element differed by 0.01 e in the median, and by about 0.3 e at most, in perchlorates, where our DFT code's match a calculation with all the electrons."}, "notes": ["A Bader charge is not an oxidation state: in a salt it's usually smaller, and in an alloy it also counts how the atoms share the space.", "Our own script averages the atoms' charges, and gives any maximum of the density on a bond between two like atoms of a non-metal or metalloid to those atoms.", "Electrons between the atoms, as in an electride, count as an atom's unless the density has a maximum there."], "values": {"mean_charges_e": {"Sc": 1.78, "Zr": 1.99, "B": -0.16}, "mean_basin_volumes_Å3": {"Sc": 9.7, "Zr": 11.9, "B": 7.5}}, "structure": {"cell": {"a": 5.23, "c": 25.614}, "sites": [["Sc", "3a", 0, 0, 0], ["Zr", "3b", 0, 0, 0.5], ["B", "18h", 0.1129, 0.8871, 0.3065], ["B", "18h", 0.1131, 0.8869, 0.8065], ["B", "36i", 0.0002, 0.339, 0.7499]], "relaxed_in": "r²SCAN", "starting_structure": "a calculated one from the Alexandria database"}, "ground_state": {"method": "r²SCAN", "program": "our DFT code", "energy_above_hull_meV_per_atom": 9, "magnetic_order": "none"}, "run_times": {"this_property": ["Our DFT code, r²SCAN single point with Bader charges (26 atoms, 500 k-points): 12 s on 16 vCPUs (AMD EPYC)."]}}